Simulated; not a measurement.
{"formula": "Ta3Ge2", "space_group": "P4/mbm", "property": "optical response and colour of a metal", "method": {"name": "r²SCAN", "program": "dft", "known_error": "In our tests on 21 metals, its reflectance near 633 nm missed the measured one by 4 percentage points in the median, but by 19 to 28 in copper, TiN and AuAl₂, and in an earlier test by 38 in VN."}, "notes": ["The spectrum is that of independent particles, without local fields or spin–orbit coupling. The free electrons' damping isn't calculated, but taken as 0.1 eV. The transitions between bands are smeared by 0.1 eV, and their lifetimes, which would smooth peaks and dips, are left out.", "A reflectance is a flat surface's at normal incidence, and the colour is that of its mirror reflection in daylight. They and ε are means over polarisations. The film is free-standing and has that mean ε, and the sunlight is AM1.5G. The sphere is far smaller than the wavelength, and a value for a range is a mean over photon energy.", "The lowest plasmon is taken as the first energy at which ε₁ rises through zero with an ε₂ under 2, or under 5 if that zero is sharp. The strongest peak of energy loss can lie far higher. Over 8 eV ε₁ often grazes zero, so the plasmon can be many eV wide, and another zero could have counted. Its energy hasn't been tested against measurement."], "values": {"unscreened_plasma_energy_of_free_electrons_eV": 3.98, "least_unscreened_plasma_energy_over_polarisations_eV": 3.08, "polarisation_of_plasmon_and_onset": "across c", "lowest_plasmon_eV": 20.82, "interband_onset_eV": null, "reflectance_percent": {"450 nm": 47, "550 nm": 54, "633 nm": 57, "650 nm": 57}, "permittivity_at_633_nm": {"ε1": -0.83, "ε2": 25}, "interband_ε2": {"0.5 eV": 66, "0.75 eV": 43, "1 eV": 41, "1.25 eV": 33, "1.5 eV": 29, "2 eV": 24, "3 eV": 13, "5 eV": 12}, "plasmonic_quality_−ε1/ε2_at_633_nm": 0.03, "colour_CIELAB": {"L*": 79, "a*": 1, "b*": 7, "C*": 7}, "sunlight_absorbed_by_an_opaque_piece_percent": 42, "daylight_through_a_10_nm_film_percent": 23, "width_of_hyperbolic_range_eV": 0.0, "absorption_of_a_small_sphere_in_water_um2_per_um3": {"400 to 700 nm": 15, "700 to 1350 nm": 4.6}, "mean_interband_ε2_from_800_to_2500_nm": 40}, "structure": {"cell": {"a": 6.814, "c": 3.548}, "sites": [["Ta", "2a", 0, 0, 0], ["Ta", "4h", 0.1663, 0.6663, 0.5], ["Ge", "4g", 0.3658, 0.8658, 0]], "relaxed_in": "r²SCAN", "starting_structure": "a calculated one from the Open Quantum Materials Database"}, "ground_state": {"method": "r²SCAN", "program": "dft", "energy_above_hull_meV_per_atom": 77, "magnetic_order": "none"}, "notes_on_the_results": {"notes": ["The free electrons' plasma energy is 3.98 eV (4.4 across c and 3.1 along c). The plasmon is given for light polarised across c, where the crystal conducts best. That polarisation's ε₁ first rises through zero at 1.45 eV, but with an ε₂ of 29 that is too damped to count as a plasmon. The lowest zero that is sharp, or has little loss, is the plasmon at 20.82 eV.", "Up to 8 eV, the mean ε₂ of the transitions between bands has a local peak of 13 at 7.1 eV. For light polarised across c, the ε₂ of the transitions between bands is already over 1 at 0.3 eV, the lowest energy that is looked at, so no onset is given. A clear window, in which it stays under 1 just above the plasmon, is looked for only where the plasmon lies under 5 eV.", "At 633 nm, by axis, ε is −1.8 + 26i across c and 1.2 + 22i along c. Depending on the polarisation, it reflects 59% across c and 54% along c, a contrast of 5 points.", "The absorption of a small sphere of it in water has no strong, clear peak between 0.5 and 5 eV, but rises to 38 μm² per μm³ by 5 eV. The sphere's plasmon needs ε₁ near −3.5 and a small ε₂.", "From 5.90 eV to 6.73 eV, ε₁ is negative for one polarisation and positive for another, and that is the widest of several such stretches. But to count as hyperbolic it has to be larger in size than ε₂ in both, and no such range is 0.05 eV wide. Within that stretch it comes nearest at 6.44 eV, where ε is 1.9 + 10i across c and −2.5 + 9.6i along c."]}, "run_times": {"this_property": ["r²SCAN single point with independent-particle optics (10 atoms, 350 k-points, 80 empty bands): 17 min on 4 vCPUs (AMD EPYC)."]}}